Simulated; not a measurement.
{"formula": "Sc6SbSe3", "space_group": "P2_1/m", "property": "Bader charges", "method": {"name": "r²SCAN, with Bader's analysis of the density", "program": "our DFT code", "known_error": "In our tests on over 100 crystals, our DFT code's and VASP's mean charges of an element differed by 0.01 e in the median, and by about 0.3 e at most, in perchlorates, where our DFT code's match a calculation with all the electrons."}, "notes": ["Sites are numbered by element in the order of the structure's list, and are given only where an element's atoms differ by 0.05 e or more.", "A Bader charge is not an oxidation state: in a salt it's usually smaller, and in an alloy it also counts how the atoms share the space.", "Our own script averages the atoms' charges, and gives any maximum of the density on a bond between two like atoms of a non-metal or metalloid to those atoms.", "Electrons between the atoms, as in an electride, count as an atom's unless the density has a maximum there.", "The values leave out spin–orbit coupling."], "structure": {"cell": {"a": 11.295, "b": 3.846, "c": 11.436, "beta": 115.77}, "sites": [["Sc", "2e", 0.0518, 0.25, 0.4128], ["Sc", "2e", 0.138, 0.25, 0.9875], ["Sc", "2e", 0.4022, 0.25, 0.5351], ["Sc", "2e", 0.5685, 0.25, 0.9113], ["Sc", "2e", 0.7057, 0.25, 0.2728], ["Sc", "2e", 0.7813, 0.25, 0.753], ["Sb", "2e", 0.4231, 0.25, 0.2772], ["Se", "2e", 0.029, 0.25, 0.1622], ["Se", "2e", 0.3274, 0.25, 0.9054], ["Se", "2e", 0.7754, 0.25, 0.524]], "relaxed_in": "r²SCAN", "starting_structure": "a calculated one from the Alexandria database"}, "values": {"mean_charges_e": {"Sc": 1.23, "Sb": -2.16, "Se": -1.74}, "charges_of_unlike_sites_e": {"Sc1": 0.87, "Sc2": 1.33, "Sc3": 1.32, "Sc4": 1.42, "Sc5": 1.24, "Sc6": 1.19, "Se1": -1.62, "Se2": -1.74, "Se3": -1.85}, "mean_basin_volumes_Å3": {"Sc": 15.5, "Sb": 37.6, "Se": 31.0}}, "ground_state": {"method": "r²SCAN", "program": "our DFT code", "energy_above_hull_meV_per_atom": 94, "magnetic_order": "none"}, "run_times": {"this_property": ["Our DFT code, r²SCAN single point with Bader charges (20 atoms, 210 k-points): 36 s on 16 vCPUs (AMD EPYC)."]}}